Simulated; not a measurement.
{"property": "capture of carriers at a defect's level", "host": "monoclinic HfO₂", "formula": "HfO2", "space_group": "P2_1/c", "defect": "Lu on a site of Hf next to an interstitial F", "symbol": "Lu_Hf–F_i", "level": "(+1/0)", "method": "Every value is calculated by DFT, and not measured, in our plane-wave PAW DFT code. Each is under its method's name: the screened hybrid HSE06; DD-r²SCAN, which is r²SCAN with a share of 1/ε∞ = 0.22 of unscreened exact exchange; the middle-range hybrid HISS; or plain r²SCAN, whose gap is too narrow. The cell has 144 sites, on r²SCAN's lattice, with one mean-value k-point and smooth cutoffs centred on 510 eV (HSE06 and HISS) and 570 eV (DD-r²SCAN and r²SCAN). Each charge's start came from a search of many sites, shapes and spins in r²SCAN and HSE06, on an earlier build. HSE06 relaxed those starts. To find two states that a downhill path joins, one charge's structure is then given the other charge and relaxed. Each method relaxed both states at those spins, and followed each along the line through the minima, with closed shells kept unpolarised. Lower electronic states were searched for at both minima's structures, and not at the other points. The points take a looser SCF tolerance than the default, which moved a test's energy by under 0.2 meV. Where the carrier leaves its orbital on the defect, the difference of the two curves is extended as a straight line. Levels have Kumagai and Oba's correction (Phys. Rev. B 89, 195205), and count from that method's own band edges. The ions beyond the cell are added, as a second vibration that a point charge displaces, to the relaxation energies, Huang–Rhys factors, light, barriers and cross-sections. Cross-sections follow Alkauskas, Yan and Van de Walle (Phys. Rev. B 90, 075202), on each method's anharmonic curves. All take HSE06's electron–phonon coupling with the bands within 26 meV of the edge, uncorrected for the cell's charge, and a point charge's Sommerfeld factor at HSE06's harmonic mean mass. That analysis is by our own code. There is no spin–orbit coupling, dispersion term, vibrational entropy or narrowing of the gap by vibrations.", "lab_check": {"result": "This kind missed most of the marks that were set before it was compared with measurements. Only its levels passed. The figures are HSE06's, mostly for Si, Ge and GaN, and no gate oxide or silicon nitride was checked.", "levels": "Passed in HSE06 and DD-r²SCAN, and missed in the other two. 55 of 57 were found, and missed by 0.13 eV on average (10% of the gap), and by up to 0.67. DD-r²SCAN's missed by 0.13, HISS's by 0.18 and r²SCAN's by 0.28. Differences within a host missed by 0.14 eV, which is 90% of their mean size, though those over 0.2 eV had the right sign in 93% of pairs. The only three in oxides (Ga₂O₃ and ZnO) were all about 0.4 eV too shallow (34 to 71% of their depth). HSE06's gaps of GaN and AlN are 8% too narrow, and the other hybrids' 5 to 16% too wide. Oxides' gaps may be further off.", "relaxation_energies": "Missed. 20 were too large by 0.17 eV on average (53% of the measured mean), as an offset and not a factor, and the other hybrids' were larger still. In GaN about 0.07 eV of that comes from how the measured ones are defined. Changes within a host were good to 28%, and those over 0.1 eV had the right sign in 96% of pairs. Ten phonon energies were 37% too low, largely as they leave out the ions beyond the cell.", "light": "Missed. All 16 energies were too low, by 0.45 eV on average (17%; DD-r²SCAN's missed by 12% and HISS's by 11%) and by up to 1.3 in ZnO, though changes over 0.2 eV within a host all had the right sign. Ten widths in GaN were within 11% on average, but their order was unreliable.", "cross_sections": "Missed badly. 30 of 44 got a value. The 16 that release under three times their relaxation energy were off by a median factor of 10, and by up to 10⁵. The other 14 were off by a median factor of about 6,000, and by up to 10¹⁰ or more, nearly all too low, as were all 7 at attractive centres.", "barriers": "Missed. The cross-sections' own had a value for only 11, which missed by 0.02 eV on average, or as much as their size. Of the 16 classical barriers on the curves, 8 were under 0.1 eV, and the rest were 0.12 to 2.3 eV. So a high barrier or a small cross-section here doesn't show that the real capture is slow."}, "known_error": "A random sample, of 69 levels of 25 defects, was repeated in HSE06 in a cell about twice as large, at one k-point. In gaps over 2 eV the levels moved by 0.3% of the gap on average, the relaxation energies by 1.5% of their mean and the barriers by 5% of theirs. In narrower gaps those were 1.3%, 7% and 27%, the last mostly in a few cases. Cross-sections typically moved under twofold, but at worst by over 10⁵ (in Ge). By the later, fuller set of those repeats, about one in nine distances between the minima, and one in seven Huang–Rhys factors, moved by 10% or more. Searching 26 crossings in all coordinates changed their barriers by about 20% of their mean, and lowered 5 by over 0.1 eV. In a small cell, VASP's HSE06 repeated 172 sums of the two relaxation energies to 0.3% of their mean in the wider gaps, and to 0.5% in the narrower. In one more it ended in another electronic state, and was 55% higher. A barrier that rests on an extended curve is rough. Searching 61 defects again, with three times the random moves, found a lower state at 7 of their 183 stable charges (4%).", "definitions": "Q is the mass-weighted distance along the straight line from the higher charge's minimum (x = 0) to the lower's (x = 1). A charge's relaxation energy is its energy at the other's structure above its own minimum. Its phonon energy is from the cell's curvature along Q about that minimum, and its Huang–Rhys factor counts the phonons in its relaxation. A barrier on the curves is the least classical energy at which the two states meet, with the carrier at its band's edge. Tunnelling or a crossing off the line can make a real activation energy far lower, and a repulsive centre's field adds to it. Marcus's is (released − λ)²/4λ, for the mean relaxation energy λ, where the two are within twofold. A capture is inverted if it releases more than the final charge's relaxation energy. Light's energies are vertical ones, between the level and that band's edge. They're given where they lie in the gap and both charges keep the carrier on the defect, and don't show that it glows. A width is at half height, for a Gaussian. It takes one vibration along the line for all those in the cell, and so is narrower than they would give wherever soft and stiff ones both take part. A cross-section is for direct capture by many phonons alone, into one final structure, and is the coefficient over √(3kT/m), with the density-of-states mass. It leaves out capture through excited or hydrogen-like states, other vibrations, Auger capture and light, so a real one can be far larger. The carrier is taken to be in its band, though many oxides trap holes by themselves. A host's atom between the sites, with an empty site beside it, has sometimes just swung aside by about 1 Å, with its bonds whole. A small v is a vacancy.", "notes_with_values_in_HSE06_unless_they_name_another_method": ["In this host HSE06 traps a hole with no defect, about 0.11 eV from its band's edge. So a defect binds one only by as much as its level is deeper than that.", "Some of these results are doubtful; see the notes after them."], "band_gap_eV": {"HSE06": 5.72, "DD-r²SCAN": 6.58, "HISS": 6.58, "r²SCAN": 4.59}, "level_above_valence_band_eV": {"HSE06": 0.56, "DD-r²SCAN": 1.05, "HISS": 1.09, "r²SCAN": -0.03}, "distance_between_the_minima_u½Å": {"HSE06": 3.47, "DD-r²SCAN": 3.59, "HISS": 3.7, "r²SCAN": 2.48}, "longest_move_of_an_atom_Å": {"HSE06": 0.16, "DD-r²SCAN": 0.17, "HISS": 0.17, "r²SCAN": 0.12}, "part_of_each_relaxation_energy_from_ions_beyond_the_cell_eV": 0.28, "states": [{"charge": 1, "net_spin_μB": 1, "structure_in_HSE06": "One O lies between the sites, with 1 O at 1.42 Å, 2 Hf at 2.12 to 2.26 Å and 1 Lu at 2.92 Å. One F lies 0.84 Å from a 4-fold site of O, with 2 Hf at 2.07 to 2.18 Å, 5 O at 2.16 to 2.58 Å and 1 Lu at 2.23 Å. One Lu lies on a 7-fold site of Hf, with 7 O at 2.09 to 2.92 Å and 1 F at 2.23 Å.", "relaxation_is_a_rough_one_from_an_extended_curve_in": "HSE06, DD-r²SCAN and r²SCAN", "relaxation_energy_eV": {"HSE06": 0.99, "DD-r²SCAN": 1.22, "HISS": 1.36, "r²SCAN": 0.66}, "phonon_energy_meV": {"HSE06": 25, "DD-r²SCAN": 26, "HISS": 26, "r²SCAN": 17}, "Huang_Rhys_factor": {"HSE06": 31.0, "DD-r²SCAN": 40.0, "HISS": 44.0, "r²SCAN": 25.0}}, {"charge": 0, "net_spin_μB": 0, "structure_in_HSE06": "One O lies between the sites, with 1 O at 1.42 Å, 2 Hf at 2.11 to 2.30 Å and 1 Lu at 2.98 Å. One F lies 0.77 Å from a 4-fold site of O, with 2 Hf at 2.05 to 2.12 Å, 5 O at 2.13 to 2.66 Å and 1 Lu at 2.22 Å. One Lu lies on a 7-fold site of Hf, with 7 O at 2.09 to 2.98 Å and 1 F at 2.22 Å.", "relaxation_energy_eV": {"HSE06": 1.35, "DD-r²SCAN": 1.41, "HISS": 1.49, "r²SCAN": 0.89}, "phonon_energy_meV": {"HSE06": 28, "DD-r²SCAN": 28, "HISS": 28, "r²SCAN": 29}, "Huang_Rhys_factor": {"HSE06": 41.0, "DD-r²SCAN": 44.0, "HISS": 46.0, "r²SCAN": 24.0}}], "electron_capture": {"reaction": "Lu_Hf–F_i(+1) + e⁻ → Lu_Hf–F_i(0)", "centre": "attractive", "energy_released_eV": {"HSE06": 5.16, "DD-r²SCAN": 5.53, "HISS": 5.48, "r²SCAN": 4.62}, "barrier_rests_on_an_extended_curve_in": "r²SCAN", "barrier_on_the_curves_eV": {"HSE06": "over 2.5", "DD-r²SCAN": "over 2.5", "HISS": "over 2.5"}, "Marcus's_barrier_eV": {"HSE06": "over 2.5", "DD-r²SCAN": "over 2.5", "HISS": "over 2.5", "r²SCAN": "over 2.5"}, "emitted_light_eV": {"HSE06": 3.81, "DD-r²SCAN": 4.12, "HISS": 4.0, "r²SCAN": 3.73}, "its_width_at_0_K_eV": {"HSE06": 0.54, "DD-r²SCAN": 0.54, "HISS": 0.55, "r²SCAN": 0.54}, "doubts_on_the_cross_section": "In HSE06 the capture releases over three times its relaxation energy, where one vibration gives far too little, and other routes usually take over. The coupling along the line is very weak, as it is where symmetry forbids it, so other vibrations, or a band just past the edge, may carry the capture. An attractive centre often captures much faster through its hydrogen-like states.", "direct_multiphonon_cross_section_at_300_K_cm²": {"HSE06": "under 1e-24", "DD-r²SCAN": "under 1e-24", "HISS": "under 1e-24", "r²SCAN": "under 1e-24"}, "in_HSE06": {"coupling_eV_per_u½Å": 0.0024, "coupling_taken_at": "Lu_Hf–F_i(+1)", "Sommerfeld_factor_at_300_K": 10.0}}, "hole_capture": {"reaction": "Lu_Hf–F_i(0) + h⁺ → Lu_Hf–F_i(+1)", "centre": "neutral", "energy_released_eV": {"HSE06": 0.56, "DD-r²SCAN": 1.05, "HISS": 1.09, "r²SCAN": -0.03}, "barrier_rests_on_an_extended_curve_in": "HSE06, DD-r²SCAN, HISS and r²SCAN", "barrier_on_the_curves_eV": {"HSE06": 0.06, "DD-r²SCAN": 0.01, "HISS": 0.02}, "Marcus's_barrier_eV": {"HSE06": 0.08, "DD-r²SCAN": 0.01, "HISS": 0.02, "r²SCAN": 0.21}, "absorbed_light_that_frees_the_carrier_eV": {"HSE06": 1.91, "DD-r²SCAN": 2.46, "HISS": 2.58, "r²SCAN": 0.86}, "doubts_on_the_cross_section": "A value over 1.4e-14 cm² passes what s-wave scattering allows at 300 K, so it only shows that the capture is very fast.", "direct_multiphonon_cross_section_at_300_K_cm²": {"HSE06": 1.3e-14, "DD-r²SCAN": 8.5e-14, "HISS": 5.2e-14, "r²SCAN": 3.8e-17}, "its_range_among_the_hybrids_in_decades": 0.8, "in_HSE06": {"coupling_eV_per_u½Å": 0.049, "coupling_taken_at": "Lu_Hf–F_i(+1)", "Sommerfeld_factor_at_300_K": 1.0, "coefficient_at_300_K_cm³_per_s": 8.3e-08, "cross_section_cm²": {"150 K": 9.9e-15, "450 K": 1.5e-14}, "its_activation_energy_near_300_K_eV": 0.01}}, "agreement_between_methods": {"the_level_lies": {"in the gap's lower half": "HSE06, DD-r²SCAN and HISS", "outside the gap": "r²SCAN"}, "the_lower_barrier_on_the_curves_is": {"the hole's": "HSE06, DD-r²SCAN, HISS and r²SCAN"}, "the_electron's_capture_is": {"inverted": "HSE06, DD-r²SCAN, HISS and r²SCAN"}, "the_hole's_capture_is": {"not inverted": "HSE06, DD-r²SCAN, HISS and r²SCAN"}, "range_of_λ_among_the_hybrids_as_percent_of_its_mean": 20}, "atoms_in_HSE06": {"orbital_that_takes_the_carrier": "By Löwdin's projections at x = 0.5 and one k-point, which can make like atoms differ, it has 62% on O8 (mostly p) and 12% on O10 (mostly p), and 5% on the half of the atoms that is furthest from the defect.", "bonds_and_near_distances_that_change_most_Å_from_+1_to_0": ["Hf1–O8 2.291 → 2.123", "O8–Lu1 2.333 → 2.208", "Hf4–O8 2.101 → 1.983", "O4–Lu1 2.194 → 2.293", "O12–Hf4 2.092 → 2.191", "Hf4–O11 2.140 → 2.231"], "columns": "atom | place at x = 0, in Å from the defect's middle | move to x = 1, in Å | moments at x = 0 and 1, in μB | Bader charges likewise", "nearest_atoms": ["O1 | 1.50 -0.32 0.21 | 0.04 -0.01 -0.01 | 0.00 0.00 | -0.67 -0.67", "F1 | -0.55 -0.26 0.91 | 0.10 0.00 0.03 | 0.01 0.00 | -0.79 -0.79", "Lu1 | -0.94 0.58 -1.12 | -0.09 -0.07 0.06 | 0.01 0.00 | 2.26 2.26", "O2 | 2.80 -0.77 -0.13 | 0.04 -0.03 -0.02 | 0.00 0.00 | -0.79 -0.80", "Hf1 | -1.57 -1.86 1.72 | -0.03 0.05 -0.07 | 0.01 0.00 | 2.79 2.78", "O3 | -2.81 1.50 -1.31 | 0.01 0.08 -0.05 | 0.02 0.00 | -1.36 -1.36", "Hf2 | 1.21 -2.22 -0.68 | -0.01 -0.01 0.00 | 0.00 0.00 | 2.73 2.72", "Hf3 | 0.92 0.90 2.03 | 0.02 0.00 0.01 | 0.00 0.00 | 2.79 2.79", "O4 | 0.20 2.05 -2.28 | -0.02 -0.01 0.01 | 0.00 0.00 | -1.40 -1.41", "O5 | -1.75 -0.20 -3.02 | -0.02 -0.01 0.01 | 0.00 0.00 | -1.36 -1.36", "O6 | -0.21 2.06 0.40 | -0.01 -0.01 0.01 | 0.00 0.00 | -1.40 -1.40", "O7 | 0.60 -0.76 -2.10 | -0.01 0.00 0.01 | 0.00 0.00 | -1.41 -1.41", "O8 | -2.19 -1.26 -0.40 | 0.00 0.05 0.10 | 0.76 0.00 | -0.84 -1.36", "O9 | -0.29 -0.73 3.26 | 0.01 0.02 0.02 | 0.00 0.00 | -1.41 -1.40", "Hf4 | -4.06 -2.20 -0.61 | 0.15 0.05 0.01 | 0.00 0.00 | 2.75 2.75", "O10 | -2.69 -3.56 -1.29 | -0.05 -0.14 0.01 | 0.12 0.00 | -1.30 -1.36", "O11 | -5.04 -3.22 -2.22 | 0.02 0.02 -0.01 | 0.00 0.00 | -1.41 -1.41", "O12 | -5.52 -3.31 0.40 | 0.03 0.02 0.00 | 0.00 0.00 | -1.40 -1.41"]}, "curves_in_HSE06": {"columns": "x | Q in u½Å | the cell's energy in eV above its own minimum, of Lu_Hf–F_i(+1) | of Lu_Hf–F_i(0). Brackets mark a point that the curve leaves out, as one charge's electrons are changing their state there or before it, and a dash one that wasn't obtained.", "points": ["-1.64 | -5.69 | 2.602 | 6.944", "-1.21 | -4.20 | 1.402 | 4.934", "-0.80 | -2.77 | 0.604 | 3.316", "-0.40 | -1.39 | 0.150 | 2.042", "0.00 | 0.00 | 0.000 | 1.061", "0.25 | 0.87 | 0.056 | 0.604", "0.50 | 1.73 | 0.212 | 0.272", "0.75 | 2.60 | 0.428 | 0.069", "1.00 | 3.47 | (0.564) | 0.000", "1.36 | 4.71 | (0.723) | 0.147", "1.72 | 5.97 | (1.160) | 0.610", "2.08 | 7.21 | – | 1.412", "2.45 | 8.49 | – | 2.615"]}, "host_crystal": {"primitive_cell_Å": ["5.1136 0.0000 -0.0068", "0.0000 5.1816 0.0000", "-0.8647 0.0000 5.2237"], "supercell_matrix": [[-1, 2, -1], [1, 2, 1], [2, -1, -1]], "nearest_image_Å": 12.4, "means_over_directions_in_r²SCAN": {"optical_permittivity": 4.55, "static_permittivity": 17.6, "mean_longitudinal_optical_phonon_meV": 83}, "masses_of_one_band_and_valley_in_HSE06": {"electron": {"density_of_states": 1.6, "harmonic_mean": 1.3}, "hole": {"density_of_states": 3.1, "harmonic_mean": 2.7}}}, "notes_on_the_results": {"notes_with_values_in_HSE06_unless_they_name_another_method": ["The search for starts, in HSE06 or r²SCAN, met a state well under its own lowest Lu_Hf–F_i(+1), at this charge or another, in which the host had rearranged further or another defect had formed. That state wasn't taken as a start.", "This Lu_Hf–F_i(0) lies 1.57 eV above the lowest that was found at that charge, which is no longer the defect as it's named. The level between the two charges' lowest states is at -1.01 eV from the valence band's edge.", "The search for starts, in HSE06 or r²SCAN, met a state well under its own lowest Lu_Hf–F_i(0), at this charge or another, in which the host had rearranged further or another defect had formed. That state wasn't taken as a start.", "In HISS the carrier changes its orbital on the defect between the minima. The curves keep to one orbital, so barriers beyond that change are less sure.", "In r²SCAN the level lies outside the gap, so one of the two charges would give up its carrier to a band."]}, "run_times": ["HSE06 relaxation and search for lower electronic states in our DFT code, 3 runs (145 atoms): 31 to 42 s each on one H100.", "HSE06 in our DFT code: both charges' relaxations, the points of both curves, and the searches for lower electronic states (145 atoms): 251 s on one H100.", "HSE06 relaxation of the perfect supercell, and band edges in the primitive cell, in our DFT code (144 atoms): 19 s on one H200.", "HSE06 electron–phonon couplings with the band edges in our DFT code (145 atoms): 128 s on one H100.", "DD-r²SCAN in our DFT code: both charges' relaxations, the points of both curves, and the searches for lower electronic states (145 atoms): 339 s on one H100.", "DD-r²SCAN relaxation of the perfect supercell, and band edges in the primitive cell, in our DFT code (144 atoms): 26 s on one H200.", "HISS in our DFT code: both charges' relaxations, the points of both curves, and the searches for lower electronic states (145 atoms): 309 s on one H100.", "HISS relaxation of the perfect supercell, and band edges in the primitive cell, in our DFT code (144 atoms): 49 s on one H200.", "r²SCAN in our DFT code: both charges' relaxations, the points of both curves, and the searches for lower electronic states (145 atoms): 1,242 s on 32 vCPUs (Intel Xeon 6975P-C).", "r²SCAN relaxation of the perfect supercell, and band edges in the primitive cell, in our DFT code (144 atoms): 21 s on 32 vCPUs (AMD EPYC)."]}